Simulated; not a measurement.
{"formula": "Ba7B4S13", "space_group": "C2/c", "property": "effective masses", "method": {"name": "r²SCAN+rVV10 without spin–orbit coupling or phonons, as the bare bands' conductivity masses, averaged over each edge's carriers at 300 K", "program": "The DFT code and BoltzTraP2 26.3.1"}, "notes": ["A carrier's mass is the harmonic mean over directions.", "The distance to the next band is the least at one k-point, among the states within 0.1 eV of the edge.", "A density-of-states mass gives the effective density of states at 300 K, and can lie under the conductivity mass where a band isn't parabolic.", "Coordinates of k are in the reciprocal axes of the conventional cell.", "The remaining notes are on the crystal's structure and ground state.", "The gap in r²SCAN+rVV10 is typically 20 to 30% too narrow, by our tests."], "caution": "Some of these results are doubtful; see the notes after them.", "values": {"electron_mass_mₑ": 3.2, "electron_masses_by_direction_mₑ": {"at 6° from c": 1.8, "at 6° from the normal to the bc plane": 3.4, "along b": 11}, "electron_density_of_states_mass_mₑ": 4.2, "effective_density_of_conduction_states_at_300_K_per_cm3": 2.2e+20, "conduction_bottom_at": "zone-boundary point k = (0, 1, 0)", "distance_to_the_next_conduction_band_eV": 0.05, "hole_mass_mₑ": 15, "hole_masses_by_direction_mₑ": {"at 8° from [101]": 10, "at 8° from [10−1]": 17, "along b": 20}, "hole_density_of_states_mass_mₑ": 10, "effective_density_of_valence_states_at_300_K_per_cm3": 8.2e+20, "valence_top_at": "near k = (0.2, 0, −0.07)", "distance_to_the_next_valence_band_eV": 0.0}, "structure": {"cell": {"a": 10.143, "b": 23.911, "c": 10.147, "beta": 90.16}, "sites": [["Ba", "4e", 0, 0.0021, 0.25], ["Ba", "4e", 0, 0.5095, 0.25], ["Ba", "4e", 0, 0.832, 0.25], ["Ba", "8f", 0.1058, 0.3278, 0.0304], ["Ba", "8f", 0.2201, 0.1749, 0.356], ["B", "8f", 0.0992, 0.1167, 0.0676], ["B", "8f", 0.1801, 0.3881, 0.3498], ["S", "4e", 0, 0.7044, 0.25], ["S", "8f", 0.0448, 0.0818, 0.4986], ["S", "8f", 0.0979, 0.1941, 0.0614], ["S", "8f", 0.101, 0.4245, 0.4854], ["S", "8f", 0.1874, 0.3104, 0.347], ["S", "8f", 0.2345, 0.08, 0.1472], ["S", "8f", 0.2426, 0.4234, 0.2053]], "relaxed_in": "r²SCAN+rVV10", "starting_structure": "a measured one from the Crystallography Open Database"}, "ground_state": {"method": "r²SCAN+rVV10", "program": "dft", "energy_above_hull_meV_per_atom": 0, "magnetic_order": "none"}, "notes_on_the_results": {"on_the_method": {"known_error": "We have no test on bands as narrow as its electrons' and holes', whose masses depend strongly on the functional, and whose real carriers often hop as small polarons."}}, "run_times": {"this_property": ["r²SCAN+rVV10 single point with band energies, 7 runs (48 atoms, 12 k-points): from 13 s (bands at 2 k-points) to 3.0 min (bands at 320 k-points) on 16 vCPUs (AMD EPYC), summing to 10 min.", "BoltzTraP2, band interpolation and Boltzmann transport (48 atoms, 18 bands, 361 irreducible k-points): 12 s on 4 vCPUs (AMD EPYC).", "Together these used 2.7 vCPU-hours."]}}